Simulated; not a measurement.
{"formula": "BaLa2Ti3O10", "space_group": "Cmcm", "property": "effective masses", "method": {"name": "r²SCAN without spin–orbit coupling or phonons, as the bare bands' conductivity masses, averaged over each edge's carriers at 300 K", "program": "The DFT code and BoltzTraP2 26.3.1", "known_error": "In our tests against HSE06 with spin–orbit coupling, r²SCAN's mean masses were 8% off for the electrons of 12 semiconductors and 13% off for the holes of nine, which were mostly too light."}, "notes": ["A carrier's mass is the harmonic mean over directions.", "The distance to the next band is the least at one k-point, among the states within 0.1 eV of the edge.", "Values are capped at 50 mₑ. A heavier mass is only rough, and the interpolation's noise can make it far too light.", "Coordinates of k are in the reciprocal axes of the conventional cell.", "The remaining notes are on the crystal's structure and ground state.", "The gap in r²SCAN is typically 20 to 30% too narrow, by our tests."], "values": {"electron_mass_mₑ": 0.73, "electron_masses_by_direction_mₑ": {"along a": 0.46, "along c": 0.52, "along b": "over 50"}, "electron_density_of_states_mass_mₑ": 1.3, "effective_density_of_conduction_states_at_300_K_per_cm3": 3.6e+19, "conduction_bottom_at": "Γ", "distance_to_the_next_conduction_band_eV": 0.42, "hole_mass_mₑ": 2.9, "hole_masses_by_direction_mₑ": {"along a": 1.2, "along c": 4.9, "along b": "over 50"}, "hole_density_of_states_mass_mₑ": 6.9, "effective_density_of_valence_states_at_300_K_per_cm3": 4.6e+20, "valence_top_at": "zone-boundary point k = (0.5, 0.5, 0)", "distance_to_the_next_valence_band_eV": 0.0}, "structure": {"cell": {"a": 3.914, "b": 28.368, "c": 7.679}, "sites": [["Ba", "4c", 0, 0.2589, 0.25], ["La", "4c", 0, 0.4266, 0.25], ["La", "4c", 0, 0.579, 0.25], ["Ti", "4a", 0, 0, 0], ["Ti", "8f", 0, 0.1474, 0.5039], ["O", "4b", 0, 0.5, 0], ["O", "4c", 0, 0.1456, 0.25], ["O", "4c", 0, 0.875, 0.25], ["O", "4c", 0, 0.9865, 0.25], ["O", "8f", 0, 0.0669, 0.0424], ["O", "8f", 0, 0.2081, 0.5433], ["O", "8f", 0, 0.367, 0.0064]], "relaxed_in": "r²SCAN", "starting_structure": "a calculated one from the Materials Project"}, "ground_state": {"method": "r²SCAN", "program": "dft", "energy_above_hull_meV_per_atom": 0, "magnetic_order": "none"}, "notes_on_the_results": {"notes": ["Electrons, whose edge lies at Γ: 0.46 mₑ along a, 0.52 along c and over 2900 along b, with a harmonic mean of 0.73. Their density-of-states mass, with all bands and valleys, is 1.28 mₑ. At the edge's own wavevector, the next band lies 0.45 eV higher. Among the states within 0.1 eV of the edge, that vertical distance falls to about 0.42 eV.", "Holes, whose edge lies at the zone-boundary point k = (0.5, 0.5, 0): 1.22 mₑ along a, 4.90 along c and 85 along b, with a harmonic mean of 2.89. Their density-of-states mass, with all bands and valleys, is 6.91 mₑ. At the edge's own wavevector, the next band lies 0.09 eV lower. Among the states within 0.1 eV of the edge, that vertical distance falls to zero."]}, "run_times": {"this_property": ["r²SCAN single point with band energies, 6 runs (32 atoms, 36 k-points): from 11 s (bands at 40 k-points) to 57 s (bands at 268 k-points) on 16 vCPUs (AMD EPYC), summing to 4.3 min.", "r²SCAN single point with band energies (32 atoms, 36 k-points, bands at 2 k-points): 44 s on 4 vCPUs (Intel Xeon).", "BoltzTraP2, band interpolation and Boltzmann transport (32 atoms, 13 bands, 736 irreducible k-points): 20 s on 4 vCPUs (AMD EPYC).", "Together these used 73 vCPU-minutes."]}}